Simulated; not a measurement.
{"material": "I-43d Cu₁₅Si₄(100) on Fm-3m HgPo(100)", "family": "joints between two conductors", "design": {"substrate": "HgPo", "film": "Cu15Si4", "fit": 1}, "method": "One abrupt interface between two stoichiometric slabs in vacuum, at 0 K, with the film strained to the substrate. Indices are on the axes of each space group's standard setting. Each crystal was relaxed beforehand in r²SCAN+rVV10 in VASP. The learned potential PET-MAD ranked its faces and endings, and with D3 chose the arrangement, and but for magnetic metals and some other magnets set the film's thinning and inner displacements and each slab's far face, which DFT holds as they are. r²SCAN+rVV10 in our DFT code (PAW, 480 eV, dipole correction) relaxed up to 6 Å on each side of the interface, and the same atoms of each slab alone, for up to three pairs of endings. The values are those of the pair with the highest work of separation less the cost of its two cuts, which is the potential's less what the bare slabs gain in DFT.", "check_against_measurements": {"summary": "The works were compared with published values for 30 pairs. The 6 pairs of solid elements, whose values rest on estimated surface energies, were 0.27 J/m² off (root mean square), but the 24 of a metal on a carbide, nitride or boride, mostly measured as liquid drops and then raised by 28% (the median by which the solid metals' calculated surface energies exceed their liquids' measured surface tensions), were 1.3 J/m² too high on average, and their differences hardly beat predicting none (1.15 against 1.26 J/m²). The work functions of 41 faces, nearly all of elements, were 0.31 eV off, and 0.11 eV too low on average. Works between other compounds, and the distance, are unchecked. About a fifth of the library was added after this comparison: most of its magnets, ordered alloys and semimetals, every crystal of over 24 atoms, and those with Pr, Nd or a noble gas.", "properties": {"work of separation": {"bar": "missed, with an error in a change of 1.18 J/m², against a bar of 0.45 and 1.44 for predicting no change", "least_change_taken_as_resolved": "1.45 J/m²"}, "contact potential": {"bar": "missed, with an error in a change of 0.41 eV, against a bar of 0.30 and 0.82 for predicting no change", "least_change_taken_as_resolved": "0.45 eV"}}}, "warnings": ["Only those faces of Cu₁₅Si₄ that have small cells were tried, so it may have one of lower energy.", "Nothing tests whether the two crystals would react, or whether this interface could be grown. Other faces, endings or oxygen contents can give very different values."], "substrate": {"formula": "HgPo", "space_group": "Fm-3m", "lattice_lengths_A": [6.222, 6.222, 6.222], "face": "(100)", "cells_in_the_ending": 1, "outer_planes_before_relaxing": "HgPo, HgPo at 3.1 Å", "bare_work_function_eV": 4.74}, "film": {"formula": "Cu15Si4", "space_group": "I-43d", "lattice_lengths_A": [9.591, 9.591, 9.591], "face": "(100)", "cells_in_the_ending": 1, "outer_planes_before_relaxing": "Cu₂, Cu₂Si₂ at 0.4 Å, Cu₄ at 1.0 Å, Cu₃ at 1.3 Å", "note": "The lattice lengths are the unstrained crystal's, and the bare levels the strained film's.", "bare_work_function_eV": 4.66}, "fit": "1 cell of Cu₁₅Si₄(100) on 5 of HgPo(100), with [001] along [01-3], in 96.8 Å² and 135 atoms; the film is strained by +2.6% and +2.6% in the plane and −3.0% along its normal", "values": {"work_of_separation_J_per_m2": 1.66, "shortest_distance_across_A": 2.65, "contact_potential_eV": -0.08}, "standard_errors": {"work_of_separation_J_per_m2": 0.03, "contact_potential_eV": 0.01, "shortest_distance_across_A": 0.02}, "definitions": {"work_of_separation_J_per_m2": "The energy to part the interface into two relaxed slabs, with the film still strained.", "shortest_distance_across_A": "The shortest distance between an atom of the substrate and one of the film.", "contact_potential_eV": "The film's work function less the substrate's, on the bare faces that join.", "standard_errors": "Rough allowances for tied endings, a field in a slab, charge in r²SCAN's bands or a semimetal's gap on the k-mesh. They aren't statistical, and leave out the method's own error."}, "search": ["the learned potential PET-MAD, with D3's dispersion, relaxed 48 placings of 3 pairs of endings, and has a work of separation of 1.80 J/m² for this one", "HgPo ends, before relaxing and in one cell of its face, in HgPo, HgPo at 3.1 Å", "Cu₁₅Si₄ ends, before relaxing and in one cell of its face, in Cu₂, Cu₂Si₂ at 0.4 Å, Cu₄ at 1.0 Å, Cu₃ at 1.3 Å"], "other_endings": ["in the same DFT with Cu₁₅Si₄ ending in Cu, Cu₂Si₂ at 0.4 Å, Cu₄ at 1.0 Å, Cu₃ at 1.3 Å, which ranks 0.04 J/m² behind: contact potential −0.10 eV and work of separation 1.61 J/m² (its joined cell's furthest atom, of Po, moved 1.20 Å; less sure, for a rearranged joined cell)", "in the same DFT with Cu₁₅Si₄ ending in Cu₂Si₂, Cu₄ at 0.6 Å, Cu₃ at 0.9 Å, Cu₂ at 1.2 Å, which ranks 0.15 J/m² behind: contact potential −0.09 eV and work of separation 1.52 J/m² (its joined cell's furthest atom, of Po, moved 1.04 Å)", "another pair of endings ties with the first, in this ranking or in the potential's alone, so its values could have come first"], "bonding": "shortest distance across 2.65 Å (Cu–Po, the film's atom first); contacts within 1.17 times their covalent radii and 0.7 Å of both atoms' shortest: Cu–Po 16.5 per nm² at 2.65–2.90 Å, Cu–Hg 6.2 per nm² at 2.72–2.75 Å, Si–Hg 2.1 per nm² at 2.79 Å", "structure": {"cell_A": [[4.4, 8.8, 0.0], [-8.8, 4.4, 0.0], [0.0, 0.0, 35.84]], "symbols": "Hg Po Hg Po Hg Po Hg Po Hg Po Hg Po Hg Po Hg Po Hg Po Hg Po Hg Po Hg Po Hg Po Hg Po Hg Po Hg Po Hg Po Hg Po Hg Po Hg Po Cu Cu Si Si Cu Cu Cu Cu Cu Cu Cu Cu Cu Si Si Cu Cu Cu Cu Cu Cu Si Si Cu Cu Cu Cu Cu Cu Cu Cu Cu Si Si Cu Cu Cu Cu Cu Cu Si Si Cu Cu Cu Cu Cu Cu Cu Cu Cu Si Si Cu Cu Cu Cu Cu Cu Si Si Cu Cu Cu Cu Cu Cu Cu Cu Cu Si Si Cu Cu Cu Cu Cu Cu Si Si Cu Cu Cu Cu Cu Cu Cu Cu Cu Si Si Cu Cu Cu Cu", "substrate_atoms": 40, "positions_from_the_learned_potential_A": [[-2.2, 6.59, 6.76], [-4.41, 4.4, 6.71], [-4.38, 4.4, 9.88], [-2.18, 6.6, 9.94], [-2.23, 6.59, 13.01], [-4.33, 4.5, 13.62], [-4.41, 4.22, 16.64], [-2.24, 6.23, 17.28], [-2.2, 10.99, 6.76], [-4.41, 8.8, 6.71], [-4.38, 8.8, 9.88], [-2.18, 11.0, 9.94], [-2.19, 11.0, 12.95], [-4.42, 8.67, 13.6], [-4.3, 8.98, 16.61], [-2.22, 11.07, 16.22], [-6.6, 6.59, 6.76], [4.39, 8.8, 6.71], [-8.78, 4.4, 9.88], [-6.58, 6.6, 9.94], [-6.53, 6.6, 13.01], [-8.68, 4.38, 13.11], [-8.71, 4.38, 16.04], [-6.45, 6.95, 17.27], [2.2, 6.59, 6.76], [-0.01, 4.4, 6.71], [0.02, 4.4, 9.88], [2.22, 6.6, 9.94], [2.28, 6.54, 12.92], [0.02, 4.41, 13.01], [0.07, 4.39, 16.01], [1.97, 6.6, 16.07], [-2.2, 2.19, 6.76], [-0.01, 8.8, 6.71], [0.02, 8.8, 9.88], [-2.18, 2.2, 9.94], [-2.23, 2.23, 12.93], [-0.1, 8.84, 13.17], [-0.09, 8.89, 16.08], [-1.87, 2.22, 16.09], [1.01, 8.33, 29.06], [3.51, 9.25, 29.05], [1.33, 5.87, 29.13], [-1.2, 2.9, 29.12], [-0.91, 5.28, 28.76], [1.04, 3.49, 28.76], [-6.69, 5.41, 28.42], [-1.98, 7.77, 28.43], [-4.34, 6.59, 28.45], [-3.18, 4.14, 28.3], [-5.49, 9.04, 28.3], [-3.06, 9.96, 28.13], [-5.61, 3.21, 28.13], [-3.69, 12.3, 27.82], [-0.58, 9.67, 27.82], [-2.69, 1.6, 27.92], [2.79, 7.18, 27.91], [0.04, 1.72, 27.24], [0.08, 7.05, 27.25], [-1.2, 3.77, 26.81], [1.32, 5.0, 26.82], [-6.25, 7.16, 26.96], [-2.43, 6.02, 26.96], [-3.96, 8.09, 26.6], [-4.71, 5.08, 26.6], [-4.64, 10.54, 26.22], [-4.04, 2.64, 26.22], [-2.14, 10.99, 26.15], [-7.11, 4.77, 25.97], [-1.57, 8.4, 25.97], [0.92, 9.05, 25.92], [3.61, 8.52, 25.91], [1.78, 6.84, 25.43], [-1.66, 1.93, 25.42], [0.77, 3.12, 25.33], [-0.65, 5.66, 25.33], [-5.9, 8.77, 25.01], [-2.78, 4.4, 25.01], [-5.68, 6.33, 24.69], [-3.0, 6.84, 24.69], [-5.28, 3.81, 24.59], [-3.39, 9.37, 24.59], [-3.19, 11.95, 24.2], [-1.09, 10.03, 24.2], [-0.1, 7.63, 23.98], [0.22, 1.15, 23.98], [2.26, 8.79, 23.87], [-5.38, 10.83, 23.75], [-3.29, 2.35, 23.75], [-0.9, 3.34, 23.53], [1.02, 5.43, 23.53], [-1.58, 5.67, 23.09], [-7.1, 7.5, 23.09], [-4.56, 7.95, 23.04], [-4.11, 5.24, 23.04], [-2.12, 8.22, 22.69], [-6.56, 4.96, 22.7], [-3.42, 10.31, 22.36], [-5.24, 2.86, 22.36], [0.27, 9.32, 22.32], [-4.55, 12.65, 22.33], [-1.89, 1.47, 21.94], [2.02, 7.32, 21.93], [-2.52, 3.93, 21.65], [-6.16, 9.24, 21.64], [0.06, 4.38, 21.54], [-0.4, 6.93, 21.45], [0.54, 1.82, 21.44], [-5.7, 6.83, 21.19], [-2.96, 6.34, 21.18], [-4.84, 4.59, 20.74], [-3.84, 8.58, 20.73], [-1.57, 9.81, 20.79], [-2.71, 12.17, 20.81], [-3.83, 2.23, 20.4], [-4.84, 10.94, 20.4], [0.96, 8.55, 20.16], [3.52, 9.01, 20.17], [1.37, 6.0, 19.97], [-1.24, 2.78, 19.98], [-0.93, 5.25, 19.5], [1.07, 3.52, 19.51], [-1.91, 7.81, 19.47], [-6.74, 5.37, 19.46], [-4.33, 6.6, 19.16], [-3.16, 4.19, 19.05], [-5.52, 9.0, 19.04], [-3.06, 10.05, 18.78], [-5.62, 3.11, 18.8], [-3.76, 12.39, 18.66], [-0.52, 9.58, 18.63], [-2.56, 1.34, 18.5], [2.69, 7.43, 18.49], [-0.08, 1.53, 18.25], [0.23, 7.23, 18.22]], "relaxed_positions_A": [[-2.2, 6.59, 6.76], [-4.41, 4.4, 6.71], [-4.38, 4.4, 9.88], [-2.18, 6.6, 9.94], [-2.25, 6.57, 12.93], [-4.35, 4.51, 13.63], [-4.37, 4.24, 16.59], [-2.17, 6.21, 17.24], [-2.2, 10.99, 6.76], [-4.41, 8.8, 6.71], [-4.38, 8.8, 9.88], [-2.18, 11.0, 9.94], [-2.18, 11.0, 12.89], [-4.4, 8.68, 13.63], [-4.32, 8.94, 16.59], [-2.15, 11.0, 16.26], [-6.6, 6.59, 6.76], [4.39, 8.8, 6.71], [-8.78, 4.4, 9.88], [-6.58, 6.6, 9.94], [-6.5, 6.62, 12.93], [-8.65, 4.39, 13.1], [-8.76, 4.31, 16.0], [-6.53, 6.97, 17.24], [2.2, 6.59, 6.76], [-0.01, 4.4, 6.71], [0.02, 4.4, 9.88], [2.22, 6.6, 9.94], [2.29, 6.58, 12.89], [0.02, 4.4, 12.93], [0.05, 4.39, 15.84], [2.03, 6.58, 16.05], [-2.2, 2.19, 6.76], [-0.01, 8.8, 6.71], [0.02, 8.8, 9.88], [-2.18, 2.2, 9.94], [-2.24, 2.22, 12.89], [-0.1, 8.81, 13.1], [0.05, 8.87, 16.0], [-1.95, 2.2, 16.06], [1.0, 8.33, 29.07], [3.5, 9.25, 29.06], [1.32, 5.88, 29.14], [-1.21, 2.9, 29.13], [-0.91, 5.28, 28.76], [1.03, 3.5, 28.77], [-6.7, 5.41, 28.43], [-1.99, 7.77, 28.43], [-4.35, 6.59, 28.46], [-3.19, 4.14, 28.31], [-5.5, 9.04, 28.31], [-3.07, 9.96, 28.14], [-5.62, 3.22, 28.14], [-3.7, 12.31, 27.83], [-0.59, 9.67, 27.83], [-2.69, 1.6, 27.93], [2.78, 7.18, 27.91], [0.03, 1.72, 27.25], [0.07, 7.06, 27.25], [-1.21, 3.78, 26.82], [1.31, 5.0, 26.82], [-6.26, 7.16, 26.96], [-2.44, 6.02, 26.96], [-3.97, 8.09, 26.61], [-4.72, 5.08, 26.61], [-4.65, 10.54, 26.23], [-4.05, 2.64, 26.23], [-2.15, 10.99, 26.16], [-7.12, 4.78, 25.98], [-1.58, 8.4, 25.98], [0.91, 9.05, 25.92], [3.6, 8.53, 25.92], [1.77, 6.85, 25.43], [-1.67, 1.94, 25.43], [0.76, 3.12, 25.34], [-0.66, 5.66, 25.34], [-5.91, 8.78, 25.02], [-2.78, 4.41, 25.02], [-5.68, 6.34, 24.69], [-3.0, 6.85, 24.69], [-5.29, 3.81, 24.6], [-3.4, 9.37, 24.59], [-3.2, 11.95, 24.2], [-1.1, 10.03, 24.21], [-0.1, 7.64, 23.99], [0.21, 1.15, 23.99], [2.25, 8.79, 23.87], [-5.39, 10.83, 23.75], [-3.3, 2.35, 23.75], [-0.91, 3.34, 23.54], [1.01, 5.44, 23.54], [-1.59, 5.67, 23.08], [-7.1, 7.51, 23.08], [-4.59, 7.94, 23.04], [-4.1, 5.25, 23.04], [-2.14, 8.21, 22.69], [-6.56, 4.98, 22.69], [-3.44, 10.32, 22.36], [-5.25, 2.87, 22.36], [0.26, 9.33, 22.31], [-4.55, 12.66, 22.31], [-1.9, 1.48, 21.93], [2.0, 7.3, 21.93], [-2.53, 3.93, 21.63], [-6.16, 9.25, 21.64], [0.05, 4.39, 21.53], [-0.42, 6.94, 21.42], [0.53, 1.84, 21.42], [-5.71, 6.84, 21.15], [-2.98, 6.34, 21.15], [-4.84, 4.61, 20.73], [-3.85, 8.58, 20.73], [-1.6, 9.8, 20.8], [-2.7, 12.2, 20.8], [-3.86, 2.24, 20.39], [-4.83, 10.95, 20.39], [0.97, 8.55, 20.15], [3.53, 9.03, 20.15], [1.36, 6.0, 19.94], [-1.25, 2.78, 19.94], [-0.94, 5.27, 19.48], [1.04, 3.51, 19.48], [-1.94, 7.79, 19.44], [-6.75, 5.4, 19.43], [-4.34, 6.59, 19.09], [-3.15, 4.2, 19.04], [-5.54, 8.98, 19.04], [-3.07, 10.03, 18.78], [-5.63, 3.15, 18.79], [-3.74, 12.4, 18.63], [-0.55, 9.59, 18.63], [-2.61, 1.36, 18.48], [2.71, 7.42, 18.48], [-0.13, 1.51, 18.2], [0.23, 7.28, 18.2]], "largest_force_eV_per_A": 0.012}, "run_times": ["structure search with the learned potential PET-MAD and D3 (135 atoms): 395 s on 16 vCPUs (AMD EPYC).", "r²SCAN+rVV10 relaxation of a slab in our DFT code, 4 runs (40 to 135 atoms): 153 to 3,122 s each on 16 vCPUs (AMD EPYC).", "r²SCAN+rVV10 single point of a slab in our DFT code, 3 runs (135 atoms): 614 to 879 s each on 60 vCPUs (AMD EPYC).", "r²SCAN+rVV10 single point of a slab in our DFT code (40 atoms): 191 s on 16 vCPUs (Intel Xeon).", "r²SCAN+rVV10 relaxation of a slab in our DFT code, 3 runs (95 atoms): 76 to 144 s each on 16 vCPUs (AMD EPYC, Intel Xeon).", "r²SCAN+rVV10 single point of a slab in our DFT code, 3 runs (95 atoms): 153 to 237 s each on 16 vCPUs (AMD EPYC, Intel Xeon).", "a step, with no result as it stopped with an error, 6 runs: 4 to 7 s each on 16 vCPUs (AMD EPYC, Intel Xeon)."]}